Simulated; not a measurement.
{"formula": "ZnTe", "crystal": "ZnTe", "space_group": "F-43m", "property": "how much a point defect lowers the lattice thermal conductivity", "of": {"defect": "Cd on Zn's site", "site": "4a (0, 0, 0)", "charge": 0, "unpaired_electrons": 0, "guest's_distance_from_that_site_in_r²SCAN_Å": 0.01, "masses_amu": {"Cd": 112.4, "Zn": 65.4}, "1e20_per_cm3_as_percent_of_the_atoms": 0.29}, "series": ["Defects on Zn's site in ZnTe, at a charge of 0, as scatterers of heat", "Cd on Zn's site in ZnTe, at each charge, as a scatterer of heat", "Cd on Zn's site in different crystals, at a charge of 0, as a scatterer of heat"], "method": {"programs": "VASP 6.6.1 for the forces, phono3py 4.13 for three-phonon scattering and the Boltzmann equation, FourPhonon 1.3 for four-phonon scattering, and our own scripts for the sum over the three lowest branches, isotope scattering (by Tamura's formula), relaxations, force constants and T-matrix", "steps": ["The defect was relaxed in r²SCAN from only 3 starting structures, which ended within 0.01 eV of each other, and the lowest was kept, so a lower structure may have been missed. Its charge and spin were chosen, and we haven't checked that this charge is the stable one at any Fermi level.", "It was relaxed in r²SCAN in supercells of 64 and 216 sites, and from r²SCAN's structure in HSE06 and in PBEsol in 64, each at that method's own lattice constants. Since one k-point can distort a defect in the small supercell, r²SCAN relaxed it there with 4 symmetric ones, and the force that one alone then leaves was taken out of the other two methods' relaxations. Its distances and stretching constants are given for the large supercell in r²SCAN, and for the small one in the other two.", "In each of those, force constants were calculated for the guest and its first neighbours, and for any far-moved or spin-bearing atoms and their neighbours, by moves of ±0.02 Å, with symmetry used for equivalent atoms. In r²SCAN's small supercell that was done for the nearest 17 atoms, out to about the second neighbours, and every method takes the outer ones' part from there. HSE06 and PBEsol take the change from the small supercell to the large one from r²SCAN. Further out, to about 12 Å, the change in the force constants comes from the defect's strain and the pure crystal's third-order constants.", "Each phonon's rate of scattering is the T-matrix's, which holds to all orders for one defect in an endless crystal (after Mingo and others, 2010). It's averaged over the defect's orientations, multiplied by the concentration, and added to the phonon's other rates. A rate that is given for a frequency is a weighted mean over the phonons within about 12% of it, each scaled to it as the fourth power (or within about 20% and as the square, for the pure crystal's). So near a sharp resonance it can be far from the rate at that very frequency. Mass and bonds interfere, so their separate parts don't add up to the whole. A resonance here is a frequency at which one scattering channel's phase shift rises through an odd multiple of π/2, where that channel scatters as strongly as it can. It may be sharp or very broad, and is counted only if the shift goes on by at least 0.1π before it falls back. The shifts are found with the crystal's spectrum smoothed over about 0.2% of its highest frequency, so a resonance that needs a sharper feature of that spectrum, such as a flat band's edge, isn't counted. In 200 tests on coarser grids of frequencies and wavevectors, 96% gave the same result within 3%. In the others the lowest resonance moved by up to 60%, or was found on only one grid.", "The pure crystal was relaxed in each method, at 0 K and with no thermal expansion. HSE06's was relaxed in r²SCAN with the hybrid's change in the forces and stress added, as found in a supercell of 64 atoms.", "Its harmonic force constants come from moving each atom by ±0.02 Å, in r²SCAN in a supercell of 216 atoms. HSE06's and PBEsol's are those, plus the method's own difference from r²SCAN in 64 atoms. Each supercell has one k-point, away from Γ, and a cutoff of 420 eV. The dipoles' long-range part has VASP's Born charges in PBEsol, and the electronic permittivity in r²SCAN from our DFT code. It's multiplied by 1.06 in HSE06 and 0.84 in PBEsol, as fitted to their distant force constants.", "Its third- and fourth-order constants were fitted to the forces in small, randomly shaken supercells, in r²SCAN and in PBEsol. HSE06 has no fit of its own. It takes r²SCAN's, with the third order multiplied by 0.99, the ratio of the two methods' cubic forces in one shaken supercell.", "The conductivity is the lattice's alone, with three-phonon, four-phonon and natural isotope scattering, and is a mean over directions unless one is named. Relaxation times were summed over a mesh of 29,791 wavevectors, except in the three lowest branches, which our own script summed over 6,000 distinct ones that crowd towards Γ. There the three- and four-phonon rates are interpolated, with the three-phonon ones near Γ calculated on meshes two and four times as fine. For longer waves than were calculated, both are taken to fall as the square of the frequency. What the full solution of the Boltzmann equation adds to the relaxation times' result was taken from a mesh of 9,261 wavevectors, and the tunnelling between branches was added."], "known_error": "This method missed our pass mark against measurements at 300 K. For 11 impurities that give few free carriers, r²SCAN's added thermal resistivity is typically off by a factor of 1.6, either way, where the mark was 1.5. The worst three are off by 2.5 to 3, and the conductivity itself typically by 22%. Of 21 pairs of their samples that differ clearly, 15 are in the right order. A twelfth impurity gave no result. The change in the force constants is cut off beyond the nearest atoms, in every method alike. Against r²SCAN's own forces for a frozen sound wave, on ten dopants, that put the bonds' part of the scattering off by about 10% in the middle of the acoustic band, and by a typical factor of 1.5 (2.7 at worst) at the lowest frequencies tested, either way. Against published calculations of 12 defects, r²SCAN's added resistivity is within 40% for nine. For three shallow dopants it's about two to four times smaller than theirs, which we haven't explained."}, "results": {"r²SCAN": {"mean_conductivity_at_300_K_W_per_m_K": {"pure": 18.3, "1e17 per cm³": 18.2, "1e18 per cm³": 18.2, "1e19 per cm³": 17.7, "1e20 per cm³": 14.7, "1e21 per cm³": 8.27}, "defects_per_cm3_that_lower_it_by": {"a tenth": 4e+19, "half": 7.4e+20}, "with_1e20_defects_per_cm3": {"fall_at_300_K_percent": 19, "added_thermal_resistivity_at_300_K_m_K_per_kW": 13, "conductivity_at_300_K_with_part_of_the_scattering_W_per_m_K": {"the change of mass alone": 16.9, "the change of the bonds alone": 16.7}, "other_conductivities_W_per_m_K": {"at 200 K": {"pure": 29.7, "with_defects": 21.8}, "at 400 K": {"pure": 12.8, "with_defects": 10.9}, "at 600 K": {"pure": 7.64, "with_defects": 6.91}, "with boundaries that limit free paths to 20 nm, at 300 K": {"pure": 3.06, "with_defects": 2.72}, "with boundaries that limit free paths to 100 nm, at 300 K": {"pure": 6.65, "with_defects": 5.52}, "with boundaries that limit free paths to 1000 nm, at 300 K": {"pure": 13.0, "with_defects": 10.5}}, "below_which_half_of_the_heat_is_carried_by_relaxation_times_at_300_K": {"frequency_THz": {"pure": 1.0}, "free_path_nm": {"pure": 380}}, "mean_scattering_rates_of_phonons_at_300_K_per_ns": {"0.5 THz": {"by_the_defects": 0.033, "by_their_mass_alone": 0.014, "by_their_bonds_alone": 0.015, "in_the_pure_crystal": 3.7}, "1 THz": {"by_the_defects": 2.7, "by_their_mass_alone": 0.51, "by_their_bonds_alone": 0.74, "in_the_pure_crystal": 6.8}, "1.5 THz": {"by_the_defects": 42, "by_their_mass_alone": 9.6, "by_their_bonds_alone": 21, "in_the_pure_crystal": 49}, "2 THz": {"by_the_defects": 18, "by_their_mass_alone": 7.1, "by_their_bonds_alone": 9.7, "in_the_pure_crystal": 67}}}, "lowest_resonance": "none up to 2.9 THz, below which over 90% of the pure crystal's heat is carried", "the_guest's_neighbours": [{"to": "4 Te", "distance_Å": 2.8, "stretching_constant_eV_per_Å2": 4.0}], "Zn's_neighbours_in_the_pure_crystal": [{"to": "4 Te", "distance_Å": 2.65, "stretching_constant_eV_per_Å2": 3.4}], "principal_stiffnesses_against_moving_that_atom_alone_eV_per_Å2": {"Cd": [5.5, 5.5, 5.5], "Zn in the pure crystal": [5.2, 5.2, 5.2]}}, "HSE06": {"mean_conductivity_at_300_K_W_per_m_K": {"pure": 17.5, "1e17 per cm³": 17.5, "1e18 per cm³": 17.4, "1e19 per cm³": 17.0, "1e20 per cm³": 14.5, "1e21 per cm³": 8.31}, "defects_per_cm3_that_lower_it_by": {"a tenth": 4.8e+19, "half": 8.5e+20}, "with_1e20_defects_per_cm3": {"fall_at_300_K_percent": 17, "added_thermal_resistivity_at_300_K_m_K_per_kW": 12, "conductivity_at_300_K_with_part_of_the_scattering_W_per_m_K": {"the change of mass alone": 16.2, "the change of the bonds alone": 16.3}, "other_conductivities_W_per_m_K": {"at 200 K": {"pure": 28.4, "with_defects": 21.6}, "at 400 K": {"pure": 12.2, "with_defects": 10.6}, "at 600 K": {"pure": 7.27, "with_defects": 6.67}, "with boundaries that limit free paths to 20 nm, at 300 K": {"pure": 2.95, "with_defects": 2.65}, "with boundaries that limit free paths to 100 nm, at 300 K": {"pure": 6.41, "with_defects": 5.42}, "with boundaries that limit free paths to 1000 nm, at 300 K": {"pure": 12.5, "with_defects": 10.4}}, "below_which_half_of_the_heat_is_carried_by_relaxation_times_at_300_K": {"frequency_THz": {"pure": 1.0}, "free_path_nm": {"pure": 390}}, "mean_scattering_rates_of_phonons_at_300_K_per_ns": {"0.5 THz": {"by_the_defects": 0.031, "by_their_mass_alone": 0.014, "by_their_bonds_alone": 0.013, "in_the_pure_crystal": 3.7}, "1 THz": {"by_the_defects": 2.3, "by_their_mass_alone": 0.53, "by_their_bonds_alone": 0.55, "in_the_pure_crystal": 6.9}, "1.5 THz": {"by_the_defects": 40, "by_their_mass_alone": 9.8, "by_their_bonds_alone": 17, "in_the_pure_crystal": 51}, "2 THz": {"by_the_defects": 17, "by_their_mass_alone": 7.1, "by_their_bonds_alone": 8.5, "in_the_pure_crystal": 69}}}, "lowest_resonance": "none up to 2.8 THz, below which over 90% of the pure crystal's heat is carried", "the_guest's_neighbours": [{"to": "4 Te", "distance_Å": 2.79, "stretching_constant_eV_per_Å2": 4.0}], "Zn's_neighbours_in_the_pure_crystal": [{"to": "4 Te", "distance_Å": 2.66, "stretching_constant_eV_per_Å2": 3.4}], "principal_stiffnesses_against_moving_that_atom_alone_eV_per_Å2": {"Cd": [5.4, 5.4, 5.4], "Zn in the pure crystal": [5.2, 5.2, 5.2]}}, "PBEsol": {"mean_conductivity_at_300_K_W_per_m_K": {"pure": 21.6, "1e17 per cm³": 21.6, "1e18 per cm³": 21.5, "1e19 per cm³": 20.7, "1e20 per cm³": 16.5, "1e21 per cm³": 8.67}, "defects_per_cm3_that_lower_it_by": {"a tenth": 2.9e+19, "half": 5.2e+20}, "with_1e20_defects_per_cm3": {"fall_at_300_K_percent": 24, "added_thermal_resistivity_at_300_K_m_K_per_kW": 14, "conductivity_at_300_K_with_part_of_the_scattering_W_per_m_K": {"the change of mass alone": 19.6, "the change of the bonds alone": 19.6}, "other_conductivities_W_per_m_K": {"at 200 K": {"pure": 36.4, "with_defects": 24.5}, "at 400 K": {"pure": 14.7, "with_defects": 12.0}, "at 600 K": {"pure": 8.43, "with_defects": 7.47}, "with boundaries that limit free paths to 20 nm, at 300 K": {"pure": 2.9, "with_defects": 2.59}, "with boundaries that limit free paths to 100 nm, at 300 K": {"pure": 6.35, "with_defects": 5.25}, "with boundaries that limit free paths to 1000 nm, at 300 K": {"pure": 13.5, "with_defects": 10.5}}, "below_which_half_of_the_heat_is_carried_by_relaxation_times_at_300_K": {"frequency_THz": {"pure": 0.91}, "free_path_nm": {"pure": 560}}, "mean_scattering_rates_of_phonons_at_300_K_per_ns": {"0.5 THz": {"by_the_defects": 0.036, "by_their_mass_alone": 0.015, "by_their_bonds_alone": 0.016, "in_the_pure_crystal": 3.5}, "1 THz": {"by_the_defects": 4.1, "by_their_mass_alone": 0.65, "by_their_bonds_alone": 0.88, "in_the_pure_crystal": 6.1}, "1.5 THz": {"by_the_defects": 33, "by_their_mass_alone": 9.6, "by_their_bonds_alone": 22, "in_the_pure_crystal": 62}, "2 THz": {"by_the_defects": 17, "by_their_mass_alone": 6.1, "by_their_bonds_alone": 9.1, "in_the_pure_crystal": 83}}}, "lowest_resonance": "none up to 2.5 THz, below which over 90% of the pure crystal's heat is carried", "the_guest's_neighbours": [{"to": "4 Te", "distance_Å": 2.77, "stretching_constant_eV_per_Å2": 4.2}], "Zn's_neighbours_in_the_pure_crystal": [{"to": "4 Te", "distance_Å": 2.63, "stretching_constant_eV_per_Å2": 3.7}], "principal_stiffnesses_against_moving_that_atom_alone_eV_per_Å2": {"Cd": [5.7, 5.7, 5.7], "Zn in the pure crystal": [5.5, 5.5, 5.5]}}}, "agreement": "At 300 K, 1e20 of these defects per cm³ lower the mean conductivity by 19% in r²SCAN, 17% in HSE06 and 24% in PBEsol. So the methods roughly agree on the added resistivity, whose largest value is 1.22 times the smallest. Beside that of the Zn that it replaces, the guest's mean stiffness is 5% higher in r²SCAN, 5% higher in HSE06 and 3% higher in PBEsol. In every method the changes of mass and of the bonds scatter about equally. None of them has a resonance in the range that was searched.", "structure": {"host": {"cell_in_Å": {"r²SCAN": {"a": 6.114}, "HSE06": {"a": 6.138}, "PBEsol": {"a": 6.071}}, "sites_in_r²SCAN": [["Zn", "4a", 0.0, 0.0, 0.0], ["Te", "4c", 0.25, 0.25, 0.25]], "starting_structure": "a measured one from the Crystallography Open Database"}, "the_guest's_place_in_r²SCAN_as_fractions_of_the_cell": [0.999, 0.999, 0.0], "nearby_atoms_in_r²SCAN_in_Å_from_the_guest_with_x_along_a_and_y_in_the_plane_of_a_and_b": [["Cd", 0.0, 0.0, 0.0], ["Te", -1.61, -1.61, 1.61], ["Te", 1.62, 1.62, 1.61], ["Te", -1.61, 1.62, -1.62], ["Te", 1.62, -1.61, -1.62], ["Zn", -3.08, -3.09, 0.0], ["Zn", 0.01, -3.08, 3.09], ["Zn", -3.08, 3.09, 0.0], ["Zn", -3.08, 0.0, 3.09], ["Zn", 3.09, 3.09, 0.0], ["Zn", -3.08, 0.0, -3.09], ["Zn", 0.01, 3.09, -3.09], ["Zn", 3.09, 0.0, 3.09], ["Zn", 3.09, -3.08, 0.0], ["Zn", 0.01, -3.08, -3.09], ["Zn", 3.09, 0.0, -3.09], ["Zn", 0.0, 3.09, 3.08]]}, "notes": {"on all the methods": ["These values are for this defect alone, spread at random, with no clusters or precipitates. The higher concentrations may be far more than the crystal can dissolve.", "Spin–orbit coupling is left out.", "In r²SCAN, the added resistivity at 1e20 per cm³ changes by 0.77% without the finest mesh of wavevectors, by relaxation times, and by 6.9% if the second neighbours' own force constants come from the strain alone.", "The pure crystal's own force constants and scattering rates were calculated once beforehand, in 942 core-hours, which the runs below leave out."]}, "run_times": ["r²SCAN relaxation in VASP, 7 runs (64 to 216 atoms): 902 to 8,293 s each on 32 vCPUs (AMD EPYC, Intel Xeon).", "r²SCAN relaxation in VASP (64 atoms): 246 s on 16 vCPUs (AMD EPYC).", "r²SCAN force constants in VASP, 2 runs (64 atoms): 905 to 3,641 s each on 16 vCPUs (Intel Xeon).", "the change in the force constants, and the supercell's stability, 8 runs: 1 to 2 s each on 4 vCPUs (AMD EPYC, Intel Xeon).", "r²SCAN force constants in VASP, 2 runs (216 atoms): 5,984 to 10,231 s each on 32 vCPUs (AMD EPYC, Intel Xeon).", "the T-matrix, and the Boltzmann equation in phono3py, 3 runs: 292 to 319 s each on 16 vCPUs (Intel Xeon).", "the scattering's phase shifts, for any resonances, 3 runs: 61 to 88 s each on 16 vCPUs (AMD EPYC, Intel Xeon).", "HSE06 relaxation in VASP (64 atoms): 821 s on 32 vCPUs (AMD EPYC).", "HSE06 force constants in VASP, 2 runs (64 atoms): 1,225 to 1,854 s each on 32 vCPUs (Intel Xeon).", "PBEsol relaxation in VASP (64 atoms): 238 s on 16 vCPUs (AMD EPYC).", "PBEsol force constants in VASP (64 atoms): 869 s on 16 vCPUs (AMD EPYC)."]}